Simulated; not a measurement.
{"formula": "LuTaO4", "space_group": "C2/c", "property": "point defect", "of": {"defect": "V on Ta's site"}, "method": {"name": "r²SCAN supercell at one k-point, searched from several starting structures in PBEsol, relaxed in VASP, given its energies by single points in our DFT code, corrected for its size, and set against HSE06's band edges", "program": "VASP 6.6.1 for the supercells' structures, with our DFT code for their energies, our DFT code for the band edges and the permittivity, and pydefect 0.10.1 for the correction", "known_error": "Twenty-nine levels of Ti to Cu, nearly all in tetrahedral semiconductors, were 0.2 eV from measured ones on average, but both in gaps of over 3.5 eV were 0.8 too high; formation energies were 0.5 eV off for Schottky and Frenkel pairs, nearly all in halides, and a like calculation of neutral oxygen vacancies was 0.8 eV off. All those tests but the oxygen vacancies' had VASP's energies for the supercells, and not our DFT code's. The cells weren't relaxed again in our DFT code, which would usually change the energies only slightly. A capture's relaxation and emission peak are more sensitive to that."}, "notes": ["Charges from +2 to −4 were calculated, in a supercell of 60 atoms whose images lie 9.7 Å apart. There, at one mean-value k-point, away from Γ, VASP relaxed 34 defect structures with PBEsol, and then, with r²SCAN, the best at each charge that the defect held. A relaxation stops, often at its first step in the second functional, once it is predicted to gain under 4 meV more in the first or 8 meV in the second, and that gain is counted. One that runs out of steps may have up to 50 meV left. The size correction (after Kumagai and Oba) uses a static permittivity of 14 to 29 by axis.", "Where V has a partly filled d or f shell, its levels are less sure, since r²SCAN misplaces such a shell.", "The remaining notes are on the crystal's structure and ground state.", "In a wide-gap oxide of Ti, V, Nb, Ta, Mo or W, the gap in r²SCAN is typically 0 to 15% below the measured edge of absorption, by our tests."], "caution": "Some of these results are doubtful; see the notes after them.", "structure": {"cell": {"a": 6.918, "b": 10.831, "c": 5.025, "beta": 131.04}, "sites": [["Lu", "4e", 0, 0.1314, 0.25], ["Ta", "4e", 0, 0.6033, 0.25], ["O", "8f", 0.1612, 0.2887, 0.6608], ["O", "8f", 0.246, 0.4684, 0.2173]], "relaxed_in": "r²SCAN", "starting_structure": "a calculated one from the Materials Project"}, "values": {"host_band_gap_eV": 5.72, "stable_charges": [0, -1, -2], "further_charges_may_be_stable": true, "transition_levels": [{"charges": "0/-1", "above_valence_band_eV": 3.49, "below_conduction_band_eV": 2.23}, {"charges": "-1/-2", "above_valence_band_eV": 4.16, "below_conduction_band_eV": 1.56}], "formation_energy_with_fermi_level_at_valence_band_top_eV": {"0": 0.44, "-1": 3.93, "-2": 8.09}, "formation_energy_with_fermi_level_in_mid_gap_eV": 0.44, "growth_for_these_energies": {"favours_the_defect": "most", "chemical_potentials_from_elements_at_0_K_eV": {"V": -1.92, "Ta": -3.56}, "in_equilibrium_with": ["solid LuVO₄ from the Materials Project"]}, "unpaired_electrons": {"0": 0, "-1": 1, "-2": 2}, "capture_of_a_carrier": {"charge_before": -1, "captures": "hole", "zero_phonon_line_eV": 3.49, "relaxation_energy_eV": 0.98, "mean_phonon_energy_meV": 73, "huang_rhys_factor": 13.5, "classical_barrier_to_nonradiative_capture_eV": 1.61, "emission_peak_if_radiative_eV": 2.51, "emission_width_at_300_K_eV": 0.67}}, "ground_state": {"method": "r²SCAN", "program": "our DFT code", "energy_above_hull_meV_per_atom": 0, "magnetic_order": "none"}, "notes_on_the_results": {"notes": ["Aligned by the mean electrostatic potential, HSE06's valence-band top lies 0.74 eV below r²SCAN's, and its conduction-band bottom 0.37 eV above r²SCAN's, whose gap is 4.60 eV with the supercell's settings. These values leave out spin–orbit coupling, which narrows the ground state's gap by 0.05 eV. Unless it is said below, a deep level stays put while those edges move, so its depth changes by that edge's shift.", "The formation energies and levels are from single points in our DFT code with r²SCAN, at the same k-point, on the structures that VASP relaxed: the perfect cell's and the defect's at charges of +2, +1, 0, −1, −2 and −4, and also as the trapped hole distorts it. The elements' energies are our DFT code's too, as the chemical potentials are. The structures, the spins, the orbitals that decide which states count and the relaxation that follows a capture are VASP's. So are r²SCAN's own gap and band edges above, and the energy by which the perfect crystal traps a carrier, which therefore compares only roughly with the energies here.", "The charges' crossing (+2/0) lies 0.38 eV above the valence-band top.", "At a charge of 0, it has 4 O at 1.71 to 1.82 Å, where Ta had 4 O at 1.86 to 1.94 Å. At a charge of −1, with one unpaired electron and 95% of the atoms' spin on one V, it has 4 O at 1.79 to 1.90 Å, where Ta had 4 O at 1.86 to 1.94 Å. At a charge of +2, it has 6 O at 1.79 to 1.96 Å, where Ta had 4 O at 1.86 to 1.94 Å, and lies 0.4 Å off the site, and 2 O atoms have moved 0.7 Å off their sites. At a charge of −2, with two unpaired electrons and 96% of the atoms' spin on one V, it has 4 O at 1.91 to 1.99 Å, where Ta had 4 O at 1.86 to 1.94 Å. At a charge of +1 the defect has the localised hole. It is shared by two O, which close from 2.71 to 2.31 Å and hold 49% and 32% of its orbital.", "At a charge of −1 the defect can capture a hole from the valence-band top, which frees 3.49 eV. The atoms then move, by 2.4 amu^½ Å in mass-weighted distance, and give 0.98 eV to phonons, so the emission peaks at 2.51 eV. Of that relaxation, 0.37 eV is the correction for the cell's size, mostly for the ions' polarisation beyond it. The motion and its forces are only those within the cell. By the forces that set off that motion, the phonons' mean energy is 73 meV, and so the Huang–Rhys factor is 13. That makes the band 0.63 eV wide at half its height in the cold, and 0.67 eV at 300 K. The two states' parabolas cross 1.6 eV up, which is the classical barrier to capture without light. Any error in HSE06's gap passes into these energies. Stiff modes rule the phonons' mean energy, so the Huang–Rhys factor is a lower bound. This isn't the light of a transition within V's own d or f shells, which wasn't calculated. The hole is taken from its band's edge, though by this method it first traps itself in this crystal, by 0.37 eV, which would lower the zero-phonon line by as much. In our tests in GaN, this method's emission peaks were 0.15 to 0.9 eV too low.", "A hole traps itself beside it by 0.46 eV, and in the perfect crystal by 0.37 eV, both by VASP, so the defect hardly binds it, and the energy and levels at a charge of +1 aren't counted. Whether a charge more positive than 0 is stable isn't known, since that turns on an energy that this method can't give.", "These numbers aren't settled, and are only for information. With the Fermi level at the valence-band top, the formation energy came out at −0.31 eV at a charge of +2, −0.04 eV at +1 and 20.07 eV at −4. A localised carrier's energy is from an orbital of the distorted cell without it, and moves with its band edge from r²SCAN to HSE06. Counted from the valence-band top, the runs put the level (+2/+1) at 0.27 eV and the level (+1/0) at 0.48 eV.", "O₂ is taken as no richer than at 1000 K and 1 bar, and all else is at 0 K. With the Fermi level less than 1.79 eV below the conduction-band bottom its energy is below zero, so it would form until it had pushed the Fermi level back.", "An electron that might trap itself beside it wasn't sought. This V has no valence electron left to give once the defect's charge is 0, so at +2 the further holes are on the host's atoms, some of which may have formed a new bond. Only the nearest neighbours are listed, so longer bonds may be left out. In such a compound of Ta, HSE06's gap may be too wide as well as too narrow, and the levels' depths err with it. The edges' error also passes into the formation energies of charged states, and of those with a shallow or localised carrier.", "Another form of this crystal is 3 meV per atom lower, so this one may be unstable to a distortion that this supercell can't hold."]}, "run_times": {"this_property": ["Our DFT code, r²SCAN single point, 9 runs: from 8 s (12 atoms, 75 k-points) to 93 s (60 atoms, 1 k-point) on 4 vCPUs, summing to 5.8 min.", "Our DFT code, HSE06 single point with band energies (12 atoms, 45 k-points, bands at 4 k-points): 45 s on 16 vCPUs (AMD EPYC).", "Our DFT code, r²SCAN single point with band energies, 2 runs (12 atoms, 147 k-points): 12 s (bands at 4 k-points) and 17 s (bands at 15 k-points) on 4 vCPUs.", "Our DFT code, r²SCAN DFPT Γ-point phonons, permittivity and Born charges with their ground state (12 atoms, 75 k-points, further k-points of its own for the field's response): 20 s on 16 vCPUs (AMD EPYC).", "pydefect, finite-size charge corrections, 45 runs: 2 to 4 s each on 4 vCPUs (AMD EPYC), summing to 2.0 min.", "Its runs, timed or not, include those on the perfect crystal, and any on an element, but not those behind its hull of competing phases."]}}